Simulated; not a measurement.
{"formula": "Cs2PbCu2Br6", "space_group": "C2/m", "property": "refractive index and optical absorption", "method": {"name": "r²SCAN+rVV10 by independent particles, moved to HSE06's gap, without excitons, local fields, phonons or spin–orbit coupling", "program": "dft", "known_error": "In our tests on 54 crystals with direct gaps over 1.2 eV, it missed the refractive index measured below the gap by 3% on average, while Abbe numbers were about a quarter too high, and absorption near the edge was often only half the measured."}, "notes": ["If p, d or f levels of Pb form a band edge, spin–orbit coupling mixes them, which can brighten a weak or forbidden transition, though not one that parity forbids, and can shrink the spread between polarisations.", "The onsets share the error of HSE06's gap. In our tests on ten halides of Tl or Pb, HSE06 without spin–orbit coupling missed the measured gap by 0.3 eV on average, either way.", "In our tests on five halides of Tl or Pb, HSE06's gap with the coupling was 0.4 to 1.0 eV narrower than the measured one.", "Coordinates of k are in the reciprocal axes of the conventional cell.", "The remaining notes are on the crystal's structure and ground state.", "r²SCAN binds monovalent Cu in halides too weakly against divalent Cu and the metal, by 0.3 to 0.5 eV for each Cu atom in our tests against measurement. So it makes the real CuCl, CuBr and CuI unstable, and halides with less Cu too stable.", "r²SCAN+rVV10 puts Cu's and Ag's filled d levels too high, so such a compound's gap is typically 1 to 2 eV too narrow, and can close.", "With spin–orbit coupling a gap in r²SCAN+rVV10 is usually too narrow, so it needn't be nearer the real one than the gap without."], "caution": "Some of these results are doubtful; see the notes after them.", "values": {"refractive_index_at_long_wavelengths": 1.98, "electronic_permittivity": 3.91, "refractive_index_at_589_nm": 2.08, "refractive_index_at_589_nm_by_polarisation": {"at 3° from c": 2.04, "along b": 2.06, "nearly perpendicular to the bc plane": 2.14}, "birefringence_at_long_wavelengths": 0.073, "birefringence_at_589_nm": 0.096, "abbe_number": 11, "onset_of_direct_absorption_at_1_per_μm_eV": 2.98, "onset_above_band_gap_eV": 0.26, "onset_of_direct_absorption_at_10_per_μm_eV": 3.38, "direct_absorption_at_589_nm_per_μm": 0, "efficiency_of_an_ideal_solar_cell_0.5_μm_thick_by_direct_absorption_percent": 4.3}, "structure": {"cell": {"a": 13.747, "b": 7.92, "c": 8.103, "beta": 121.36}, "sites": [["Cs", "4i", 0.2374, 0, 0.7279], ["Pb", "2a", 0, 0, 0], ["Cu", "4i", 0.4509, 0, 0.314], ["Br", "4i", 0.2535, 0, 0.1961], ["Br", "8j", 0.0405, 0.2501, 0.3055]], "relaxed_in": "r²SCAN+rVV10", "starting_structure": "a calculated one from the Alexandria database"}, "ground_state": {"method": "r²SCAN+rVV10", "program": "dft", "energy_above_hull_meV_per_atom": 40, "magnetic_order": "none"}, "notes_on_the_results": {"notes": ["Every transition is moved up by 1.11 eV, which makes the least direct gap 2.90 eV, as in HSE06. The band gap in HSE06 is 2.72 eV, and without phonons nothing is absorbed between the two.", "The transition across r²SCAN+rVV10's least direct gap, at the zone-boundary point k = (0, 0, 0.5), is forbidden or nearly so: its Kane energy 2|p|²/m is under 0.01 eV. The first transition at that point whose mean Kane energy is 1 eV or more lies 0.06 eV higher.", "Some polarisation reaches 1 per μm at 2.97 eV, and at 3.09 eV all of them do, a spread of 0.12 eV. The first polarisation lies along b and the last at 20° from c, 90° apart.", "Up to 10 eV, the mean ε₂, smoothed by 0.1 eV, has peaks of 3.1 at 3.7 eV, 3.4 at 6.7 eV and 4.0 at 9.3 eV.", "Sunlight (AM1.5G) offers 3.8 mA/cm² above the band gap of 2.72 eV, of which a film 500 nm thick on a mirror, with no reflection at its front, absorbs 2.0 by direct transitions. With only the radiative loss of a perfect absorber with that gap, a film's efficiency would be 4.3%.", "Spin–orbit coupling, which is left out, narrows the least direct gap by 0.29 eV, and may move the onsets by as much. The Abbe number would be lower, with the edge so near to blue light.", "The remaining notes are on the crystal's structure and ground state.", "The crystal's relaxation moved far from the starting structure."]}, "run_times": {"this_property": ["HSE06 single point with band energies (11 atoms, 3×3×3 k-mesh, bands at 9 k-points): 29 s on 16 vCPUs (Intel Xeon).", "r²SCAN+rVV10 single point with independent-particle optics (11 atoms, 48 k-points, 121 bands, k·p interpolation between the k-points): 77 s on 4 vCPUs (Intel Xeon).", "r²SCAN+rVV10 single point with independent-particle optics (11 atoms, 48 k-points, 1 k-point for the optics, 23 empty bands): 39 s on 4 vCPUs (Intel Xeon).", "Together these used 15 vCPU-minutes."]}}